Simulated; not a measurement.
{"subject": "Segregation of Ni to the coincidence interface of Ru(0001) with Ti(0001)", "series": ["Guests at the coincidence interface of Ru(0001) with Ti(0001), in which the guest changes", "Ni at the interfaces of Ru (hcp), in which the other material or the faces that meet changes"], "method": "Plane-wave PAW r²SCAN, at a cutoff of 480 eV, with no spin–orbit coupling, zero-point energy or entropy. The periodic cell has 148 sites and one guest for every 1.01 nm² of the interface, 10.8 Å from its images. Its size is fixed, and its second interface, whose atoms are held, is 12.8 Å away across the Ru. The learned potential PET-MAD proposed forms at the interface from 27 starts. r²SCAN relaxed 7 of those forms, mostly the likeliest to be lowest. The perfect crystal, in a cell of 96 sites, was searched likewise. The starts had the guest both on sites and in holes, and an atom that it replaces goes to the perfect crystal. A guest beside a vacancy wasn't tried, and a large one may lie lower there. Nor was it tried on the sites of the Ti or inside that, where it may lie lower. Relaxations ran to 0.015 eV/Å, looser than the program's default, on 4 k-points with a Gaussian smearing of 0.25 eV. Each energy is a single point on 25 k-points, at a smearing of 0.15 eV, with a search for lower electronic states, extrapolated to no smearing. In those the program solves a few k-points and interpolates to the rest, which isn't its default, and the search's trials take a coarser mesh. The other cells' meshes are about as dense. The other methods are such single points on r²SCAN's lowest structures, scaled to their own volume of Ru: PBEsol (360 eV, lengths × 0.9954) and RPBE (360 eV, lengths × 1.0116). Neighbours are an element's atoms up to 1.25 times as far as its nearest. A Bader charge is left out where the program warned that the basins are ill-defined. A segregation energy is a form's energy less that of the guest's lowest form in the perfect crystal, so a negative one means that the interface binds it. Whether the guest would dissolve or precipitate isn't tested.", "known_errors": "In our tests on 6 cases at interfaces, twice the area moved the lowest segregation energy by 0.04 eV on average (8% of the mean size, and at most 0.11 eV), and the change in the work of separation by 0.07 eV on average (8% of the mean size, and at most 0.18 eV). Harder searches on other potentials found a form over 0.05 eV lower, in the bulk or at the interface, in none of 20 random cases, and on the faces in 4 of 20. None of those tests had a compound wire or SiO2. ", "lab_check": "Too few measurements could be compared to pass or fail our segregation energies at interfaces. Against the only one, a loosely measured enthalpy at Al's interface with Al₂O₃, r²SCAN bound the guest too weakly, by 57% of the measured size.", "clean_interface": {"method": "r²SCAN", "surface_cells_of_wire_and_partner": [16, 13], "angle_between_their_shortest_lattice_vectors_deg": 13.9, "wire_strain_percent": 0, "partner_principal_strains_percent": [2.2, 2.2], "wire_thickness_A": 12.8, "partner_thickness_A": 9.0, "wire_atoms_in_a_full_layer": 16, "wire_atoms_added_at_the_interface": 0, "wires_outer_layers": [{"atoms": 16, "spacing_from_the_partners_first_layer_A": 2.14}], "pairs_across_the_interface": {"Ru-Ti": {"shortest_A": 2.32, "within_3.67_A": {"pairs_per_nm2": 53.3, "mean_A": 2.91}}}, "work_of_separation_J_m2": 5.01, "work_of_parting_one_layer_within_the_wire_J_m2": 4.37, "found_by": "learned potentials' searches over translations and the number of the wire's atoms, with the lowest forms relaxed in r²SCAN. The orientation and termination were chosen, and the interface was kept sharp."}, "in_the_perfect_crystal": [{"form": "in place of Ru", "r²SCAN": {"site_without_the_guest": {"neighbours": "12 Ru at a mean 2.67 Å", "Voronoi_volume_A3": 13.5}, "guest_to_neighbours_A": {"Ru": [2.63, 2.63, 2.63, 2.63, 2.63, 2.63, 2.69, 2.69, 2.69, 2.69, 2.69, 2.7]}, "guest_Voronoi_volume_A3": 13.3, "largest_move_of_the_host_A": 0.02, "guest_Bader_charge_e": 0.01, "guest_Hirshfeld_moment_muB": 0.0}, "PBEsol": {"guest_Hirshfeld_moment_muB": 0.0}, "RPBE": {"guest_Hirshfeld_moment_muB": 0.0}}], "at_the_interface": [{"form": "in place of Ru, 1.1 Å from the plane (the roomiest site)", "such_places_per_nm2": 2.96, "r²SCAN": {"site_without_the_guest": {"neighbours": "1 Ti at a mean 2.32 Å and 9 Ru at a mean 2.68 Å", "Voronoi_volume_A3": 14.0}, "guest_to_neighbours_A": {"Ti": [2.27], "Ru": [2.49, 2.5, 2.51, 2.62, 2.64, 2.65, 2.66, 2.68, 2.68]}, "guest_Voronoi_volume_A3": 12.7, "largest_move_of_the_host_A": 0.34, "guest_Hirshfeld_moment_muB": 0.0, "segregation_energy_eV": -0.64}, "PBEsol": {"guest_Hirshfeld_moment_muB": 0.0}, "RPBE": {"guest_Hirshfeld_moment_muB": 0.0}}, {"form": "in place of Ru, 1.1 Å from the plane", "such_places_per_nm2": 2.96, "r²SCAN": {"site_without_the_guest": {"neighbours": "3 Ti at a mean 2.77 Å and 9 Ru at a mean 2.69 Å", "Voronoi_volume_A3": 13.9}, "guest_to_neighbours_A": {"Ru": [2.61, 2.62, 2.63, 2.63, 2.64, 2.64, 2.65, 2.71, 2.79], "Ti": [2.65, 2.67, 2.97]}, "guest_Voronoi_volume_A3": 13.6, "largest_move_of_the_host_A": 0.11, "guest_Hirshfeld_moment_muB": 0.0, "segregation_energy_eV": -0.46}}, {"form": "in place of Ru, 1.1 Å from the plane", "such_places_per_nm2": 0.99, "r²SCAN": {"site_without_the_guest": {"neighbours": "9 Ru at a mean 2.69 Å and 3 Ti at a mean 2.73 Å", "Voronoi_volume_A3": 13.9}, "guest_to_neighbours_A": {"Ru": [2.63, 2.63, 2.63, 2.67, 2.67, 2.67, 2.73, 2.73, 2.74], "Ti": [2.7, 2.71, 2.71]}, "guest_Voronoi_volume_A3": 13.7, "largest_move_of_the_host_A": 0.03, "guest_Hirshfeld_moment_muB": 0.0, "segregation_energy_eV": -0.4}}, {"form": "in place of Ru, 1.1 Å from the plane", "such_places_per_nm2": 2.96, "r²SCAN": {"site_without_the_guest": {"neighbours": "1 Ti at a mean 2.38 Å and 9 Ru at a mean 2.69 Å", "Voronoi_volume_A3": 14.0}, "guest_to_neighbours_A": {"Ti": [2.38], "Ru": [2.58, 2.58, 2.61, 2.63, 2.65, 2.66, 2.7, 2.73, 2.77]}, "guest_Voronoi_volume_A3": 13.6, "largest_move_of_the_host_A": 0.1, "guest_Hirshfeld_moment_muB": 0.0, "segregation_energy_eV": -0.38}}, {"form": "in place of Ru, 1.1 Å from the plane", "such_places_per_nm2": 2.96, "r²SCAN": {"site_without_the_guest": {"neighbours": "2 Ti at a mean 2.61 Å and 9 Ru at a mean 2.70 Å", "Voronoi_volume_A3": 14.0}, "guest_to_neighbours_A": {"Ti": [2.46, 2.79], "Ru": [2.57, 2.62, 2.63, 2.65, 2.67, 2.69, 2.73, 2.73, 2.73]}, "guest_Voronoi_volume_A3": 13.7, "largest_move_of_the_host_A": 0.09, "guest_Hirshfeld_moment_muB": 0.0, "segregation_energy_eV": -0.33}}, {"form": "in place of Ru, 1.0 Å from the plane", "such_places_per_nm2": 2.96, "r²SCAN": {"site_without_the_guest": {"neighbours": "2 Ti at a mean 2.61 Å and 9 Ru at a mean 2.70 Å", "Voronoi_volume_A3": 14.0}, "guest_to_neighbours_A": {"Ti": [2.47, 2.79], "Ru": [2.59, 2.6, 2.62, 2.66, 2.67, 2.69, 2.69, 2.73, 2.79]}, "guest_Voronoi_volume_A3": 13.8, "largest_move_of_the_host_A": 0.06, "guest_Hirshfeld_moment_muB": 0.0, "segregation_energy_eV": -0.3}}, {"form": "in place of Ru, 3.3 Å from the plane (the tightest site)", "such_places_per_nm2": 0.99, "r²SCAN": {"site_without_the_guest": {"neighbours": "12 Ru at a mean 2.66 Å", "Voronoi_volume_A3": 13.4}, "guest_to_neighbours_A": {"Ru": [2.57, 2.57, 2.57, 2.61, 2.61, 2.61, 2.69, 2.69, 2.69, 2.72, 2.72, 2.72]}, "guest_Voronoi_volume_A3": 13.1, "largest_move_of_the_host_A": 0.07, "guest_Bader_charge_e": 0.03, "guest_Hirshfeld_moment_muB": 0.0, "segregation_energy_eV": -0.24}}], "lowest_form": {"segregation_energy_eV": {"r²SCAN": -0.64, "PBEsol": -0.61, "RPBE": -0.55}, "agreement": "The methods agree on the sign. In r²SCAN, PBEsol and RPBE the interface binds the guest. They span 0.09 eV, or 14% of the largest."}, "cohesion": {"method": "The cell is parted between its two materials by 13 Å of vacuum, with a dipole correction, and relaxed. The change in the work of separation is the guest's energy on the faces less that in its lowest form at the interface (Rice and Wang's measure), so a positive one strengthens it and a negative one embrittles it. This is ideal brittle parting, with no plasticity, and it matters only as far as the guest gathers there. r²SCAN relaxed 7 of the potential's forms on the faces. The two materials stay joined at the cell's second interface.", "lab_check": "This sort missed its lab check, of the sign of a guest's effect on adhesion. With the guest in the lowest form that counted on either face, r²SCAN (in some cases r²SCAN+rVV10) had the right sign in 12 of 13 cases where it lowers a measured adhesion, and in 6 of 11 where it raises one (3 of 11 before we found values on oxides' faces unsound, and stopped counting them). With the guest kept on the wire's face those were 9 of 13 and 9 of 11. Most of the measurements are loose, and a bare face can be far more reactive than a real one.", "doubts": ["Some of these results are doubtful; see the notes after them."], "with_the_guest_on_the_face_of_the_wire": {"form": "in place of Ru, in the outermost plane of the face of Ru", "r²SCAN": {"site_without_the_guest": {"neighbours": "9 Ru at a mean 2.66 Å"}, "guest_to_neighbours_A": {"Ru": [2.56, 2.56, 2.56, 2.68, 2.68, 2.68, 2.68, 2.68, 2.68]}, "largest_move_of_the_host_A": 0.04, "guest_Bader_charge_e": -0.03, "guest_Hirshfeld_moment_muB": 0.01, "change_in_work_function_eV": -0.03, "segregation_energy_eV": -0.45}, "PBEsol": {"guest_Hirshfeld_moment_muB": 0.0}, "RPBE": {"guest_Hirshfeld_moment_muB": 0.0}, "change_in_work_of_separation_eV_per_guest": {"r²SCAN": 0.19, "PBEsol": 0.15, "RPBE": 0.1}, "at_this_coverage": {"r²SCAN": {"percent_of_the_clean_work": 0.6}}}, "with_the_guest_on_the_face_of_the_other_material": {"form": "added, 1.6 Å beyond the outermost plane of the face of Ti", "r²SCAN": {"guest_to_neighbours_A": {"Ti": [2.36, 2.36, 2.38]}, "largest_move_of_the_host_A": 0.08, "guest_Hirshfeld_moment_muB": 0.24, "change_in_work_function_eV": 0.04, "segregation_energy_eV": -0.25}, "PBEsol": {"guest_Hirshfeld_moment_muB": 0.0}, "RPBE": {"guest_Hirshfeld_moment_muB": 0.02}, "change_in_work_of_separation_eV_per_guest": {"r²SCAN": 0.39}, "at_this_coverage": {"r²SCAN": {"J_m2": 0.06, "percent_of_the_clean_work": 1.2}}}, "notes_on_the_results": {"doubts": ["In r²SCAN, PBEsol and RPBE, on the faces, the cell without the guest is magnetic, and the guest can change its moments.", "The clean Ru parts more easily within itself, so this isn't where the joint would break, and its own atoms may also gain by staying on the other face."]}}, "structure": {"about": "The lowest form at the interface, relaxed in r²SCAN, in Å, from the guest outwards. The interface is normal to z.", "cell": [[10.817, 0.0, 0.0], [-5.408, 9.368, 0.0], [-5.408, 3.123, 21.861]], "atoms": "Ni 0.00 0.00 0.00; Ti 0.27 -0.07 2.25; Ru -1.36 -0.78 -1.94; Ru 1.35 -0.78 -1.95; Ru 0.01 1.57 -1.96; Ru 1.39 2.21 0.24; Ru 1.27 -2.30 0.28; Ru -2.63 0.07 0.31; Ru -1.22 2.36 0.25; Ru 2.66 -0.09 0.25; Ru -1.39 -2.27 0.30; Ru -0.02 -3.12 -1.87; Ru -2.69 1.58 -1.88; Ru 2.73 1.55 -1.90; Ti -2.00 2.03 2.42; Ti -2.70 -0.85 2.46; Ti -0.51 -2.99 2.41; Ti 1.04 2.96 2.41; Ti 3.14 0.79 2.39; Ru -0.01 0.00 -4.03; Ti 2.38 -2.27 2.41; Ru -4.03 -0.76 -1.86; Ru 2.69 -3.11 -1.87; Ru 1.36 3.88 -1.88; Ru -2.70 -3.13 -1.86; Ru -1.35 3.92 -1.87; Ru 4.07 -0.78 -1.87; Ru -4.00 2.39 0.30; Ru -4.07 -2.33 0.29; Ru 0.06 4.71 0.29; Ru 4.10 -2.35 0.29; Ru 1.35 -2.35 -3.99; Ru -1.37 -2.34 -4.00; Ru -2.72 0.01 -4.00; Ru 2.72 0.00 -4.01; Ru 1.36 2.35 -4.01; Ru -1.36 2.36 -4.01; Ti -0.13 1.58 4.64; Ti -0.95 -1.26 4.66; Ti 1.93 -0.56 4.67; Ru -5.37 -0.03 0.32; Ru 2.74 -4.64 0.32; Ti -3.46 -3.60 2.41; Ti -4.82 1.35 2.40; Ti -1.06 4.92 2.43; Ti -3.09 0.88 4.74; Ru -5.38 1.56 -1.86; Ru -4.05 3.92 -1.86; Ti 5.18 -1.52 2.46; Ti 2.78 2.34 4.71; Ti 1.11 -3.45 4.72; Ru 4.05 -2.34 -3.98; Ru -0.01 -4.68 -3.99; Ru -4.06 2.35 -3.98; Ru 4.06 2.34 -3.99; Ti -3.95 4.23 2.41; Ru 1.35 -0.77 -6.15; Ru -0.02 1.57 -6.15; Ru -1.37 -0.77 -6.15; Ti -2.22 3.76 4.71; Ti -3.90 -1.99 4.75; Ru 5.42 -3.12 -1.87; Ti 0.70 4.52 4.73; Ru 2.70 -4.67 -3.98; Ru 5.41 0.00 -3.98; Ti 4.02 -2.74 4.75; Ru -0.01 -3.11 -6.12; Ru 2.68 1.57 -6.15; Ru -2.72 1.56 -6.14; Ti 0.35 -0.10 6.97; Ru -6.71 2.29 0.29; Ru -5.42 4.68 0.27; Ru 2.70 -3.12 -6.14; Ru 4.04 -0.77 -6.15; Ti -1.76 2.05 6.98; Ti -2.53 -0.81 7.00; Ti -5.13 3.04 4.69; Ti 1.15 2.81 6.97; Ti -5.99 0.16 4.73; Ti -0.50 -2.95 7.02; Ti 3.20 0.65 6.98; Ti 2.42 -2.24 7.01; Ru -6.76 3.89 -1.86; Ti -6.82 3.59 2.41; Ru 5.41 -4.68 -3.98; Ru 6.76 -2.33 -3.98; Ru -0.01 0.01 -8.27; Ru 5.39 1.56 -6.14; Ru 1.34 -5.46 -6.12; Ti -4.69 1.34 7.02; Ti -0.94 4.91 7.00; Ru 1.35 -2.32 -8.23; Ru -1.36 -2.33 -8.24; Ru 2.69 0.03 -8.27; Ru 1.32 2.37 -8.27; Ru -2.72 -0.01 -8.27; Ru -1.39 2.34 -8.27; Ru 5.39 -3.11 -6.14; Ti -3.83 4.21 7.03; Ti -5.49 -1.53 7.05; Ru 6.74 -0.77 -6.15; Ru 4.04 -5.46 -6.15; Ru -8.10 4.63 0.32; Ti -0.04 1.58 9.25; Ti -0.79 -1.27 9.33; Ru -0.03 -4.67 -8.22; Ru 4.02 2.37 -8.24; Ru -4.09 2.33 -8.23; Ru 4.03 -2.33 -8.26; Ti 2.04 -0.70 9.30; Ti -3.05 0.91 9.30; Ru 2.67 -4.69 -8.24; Ru 5.38 0.01 -8.26; Ti -7.21 5.22 4.71; Ru 8.11 -4.68 -3.98; Ti -3.66 -1.90 9.30; Ti -2.13 3.64 9.33; Ti -6.75 3.52 7.03; Ti 0.89 4.51 9.30; Ru -0.04 1.58 -10.40; Ru 1.38 -0.77 -10.43; Ru -1.32 -0.79 -10.44; Ti 4.16 -2.92 9.30; Ru 6.73 -5.45 -6.15; Ru 8.09 -3.11 -6.14; Ru 0.06 -3.13 -10.35; Ru 2.65 1.65 -10.44; Ru -2.78 1.52 -10.43; Ru 5.36 -4.67 -8.27; Ru 6.73 -2.33 -8.26; Ti -5.10 3.04 9.32; Ti -6.04 0.19 9.30; Ru 4.04 -0.79 -10.42; Ru 2.71 -3.17 -10.41; Ti -4.19 5.83 9.32; Ru 5.29 1.57 -10.41; Ru 1.24 -5.52 -10.35; Ru 5.37 -3.08 -10.42; Ru 6.69 -0.77 -10.42; Ru 8.06 -4.66 -8.23; Ru 3.96 -5.50 -10.44; Ru 9.44 -5.45 -6.12; Ti -8.02 2.35 9.33; Ti -8.83 5.69 7.03; Ti -7.06 5.22 9.32; Ru 6.69 -5.39 -10.43; Ru 8.10 -3.04 -10.41; Ru 9.39 -5.35 -10.35"}, "run_times": ["relaxations with the learned potential PET-MAD, which propose the guest's sites, 3 runs (96 to 148 atoms): 100 to 266 s each on 16 vCPUs (AMD EPYC, Intel Xeon).", "r²SCAN relaxation, 5 runs (96 to 148 atoms): 82 to 1,043 s each on 8 vCPUs (AMD EPYC, AMD EPYC 9755).", "r²SCAN single point, with a search for lower electronic states, in the DFT code (96 atoms): 746 s on 8 vCPUs (AMD EPYC).", "r²SCAN single point, with a search for lower electronic states, in the DFT code, 11 runs (96 to 149 atoms): 28 to 94 s each on one H100.", "PBEsol stresses of the perfect crystal, for its lattice, in the DFT code (2 atoms): 13 s on 16 vCPUs (AMD EPYC).", "PBEsol single point, with a search for lower electronic states, in the DFT code, 2 runs (96 atoms): 368 to 406 s each on 8 vCPUs (AMD EPYC).", "RPBE stresses of the perfect crystal, for its lattice, in the DFT code (2 atoms): 13 s on 16 vCPUs (AMD EPYC).", "RPBE single point, with a search for lower electronic states, in the DFT code, 2 runs (96 atoms): 480 to 486 s each on 8 vCPUs (AMD EPYC).", "r²SCAN relaxation, 7 runs (148 atoms): 606 to 1,522 s each on 16 vCPUs (AMD EPYC, Intel Xeon, Intel Xeon Platinum 8488C).", "r²SCAN single point, with a search for lower electronic states, in the DFT code (148 atoms): 6,872 s on 16 vCPUs (Intel Xeon).", "PBEsol single point, with a search for lower electronic states, in the DFT code, 5 runs (148 to 149 atoms): 31 to 56 s each on one H100.", "RPBE single point, with a search for lower electronic states, in the DFT code, 5 runs (148 to 149 atoms): 30 to 58 s each on one H100.", "r²SCAN relaxation, 9 runs (148 to 149 atoms): 24 to 85 s each on one H100."]}